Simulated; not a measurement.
{"film": "amorphous In–Ta oxide (In:Ta = 5:1)", "defect": "one H in an oxygen vacancy", "series": "Single H atoms in oxygen vacancies in amorphous In–Ta oxide (In:Ta = 5:1), from site to site", "method": "Plane-wave PAW DFT in our DFT code, at the one k-point (¼, ¼, ¼) and at the film's own fixed lattice. r²SCAN found the structures, with the middle of a smooth cutoff at 330 eV in the searches and then at 540 eV. HSE06, DD-PBE0 and HISS are single points at those structures, at 510 eV. DD-PBE0 has 1/ε∞ = 0.243 of exact exchange, by the film's calculated ε∞, and HISS is a double range-separated hybrid. An even number of electrons was relaxed without spin, and then tested for a lower magnetic state in r²SCAN, but in the hybrids' single points only at saddles with a narrow gap, and where Ta has about a fifth or more of r²SCAN's highest filled level. \"HSE06, relaxed\" is no single point, but has each structure converged again in HSE06. At each charge DFT relaxed starting structures about the site, and for a full shell that stayed there a learned potential proposed more. The lowest form at the site was taken, which needn't be the lowest in the cell. Where hops were searched, it then settled, step by step, into any lower minimum that it reaches with its electrons kept, either over less than 0.2 eV or, if that minimum is no hop away, by a way no higher than its lowest hop. Values are for the settled form unless they say otherwise. No search was made for single electrons on one or two Ta ions, which r²SCAN may not hold. Only forms with the H on metal were searched, and a hydroxyl beside trapped electrons may lie lower, as one did by 1.1 eV in r²SCAN in a cell of amorphous SnO₂. Further electrons count as the defect's if a metal within 4.2 Å of the H has a good share of them, so their trap may be a new bond beside it. Some starts at −1 moved metals, an O or the H by 1 to 3 Å to make room for one, and how fast such a form arises is unknown. The learned potential followed up only the first round of those starts, and only where that gave a new or lower form. A formation energy has the Fermi level at the conduction edge, counts O from ½O₂ and H from ½H₂ at rest, and has Kumagai and Oba's correction for a charge's images. A level (q/q′) is the Fermi level at which those charges tie. Levels are counted from the same method's conduction edge in the perfect cell, with its atoms at rest, so a negative one is in the gap and a positive one in the band. That edge is at Γ, from a 2×2×2 mesh. Electrons that spread over more than a quarter of the atoms are the band's, and give no value. Atoms' shares and charges, lengths and harmonic wavenumbers are r²SCAN's. A free energy adds the ideal gas and three modes for each atom that comes or goes, and no other change in the film's vibrations or edges. To see whether the glass itself had relaxed, each full shell's form was undone, with any missing O put back in the best of up to 25 holes. A form one hop away wasn't, and may include such a gain. It's the end of one of the lowest few hops, and others may end lower. A metal counts as bonded to O and to H within 2.65 and 2.45 Å for In and 2.6 and 2.3 Å for Ta. A bond to O is broken or made if it passes that by 0.15 Å on both sides. Coordinates are in Å from the O, the vacant site, the H or the middle of two H.", "film's_making": "The film is modelled by 6 cubic and periodic cells of 160 atoms, with no surface and no hydrogen of their own. They're fully oxidised (In at +3, Ta at +5), so no cation dopes them, and they have no carriers. A learned potential cooled each from a melt, at 30 K/ps from 1,900 to 700 K, at no pressure. Its cations began mixed at random, and cells so small can't show whether they would separate. r²SCAN relaxed the cells to zero pressure, though a cube keeps a shear stress, mostly of 1 to 2 GPa, and aged them: it put a vacancy (neutral, and +2) or a proton at each O, or a hydride beside each metal atom, relaxed, undid that and relaxed again, and kept forms that were over 0.04 eV lower with no O–O or metal–metal bond. A wider search can still find lower ones. A sputtered or ALD film isn't made so, and its structure may differ.", "known_errors": "A random sample of defects was repeated, across some tens of amorphous oxides of In or Sn with various other cations. At the same structures, 34 r²SCAN levels differed in VASP by 0.03 eV, and 70 formation energies by 0.05 (root mean squares; 2 and 4% of the gap). From each method's conduction edge, 136 levels lay on average 0.53 eV higher in r²SCAN than in the RPA with G₀W₀'s edge, and 0.38 higher in HSE06 (20 and 14% of G₀W₀'s gap). DD-PBE0's and HISS's differed from the RPA's by 2 and 4% of it (root mean squares), though their gaps are 19 and 23% wider. None of those was a one-electron level, or that of a hydroxyl's own search. The following tests are of the same methods in amorphous In–Ga–Zn oxides, and not in this film. At 34 sites r²SCAN's search was repeated with twice the effort and another seed. Of their 60 forms, 49 kept their energy within 0.05 eV. Seven came out lower, by up to 0.4 eV (about 30% of r²SCAN's gap), and four higher, by up to 0.75. Forms in five compositions were relaxed again in cells eight times as large, in r²SCAN at the lower cutoff and with no new search. Some bare vacancies then gave their electrons to the band, and fell by 0.4 to 1.5 eV (30% of r²SCAN's gap or more), so the small cell can hold forms that a film wouldn't. They were all three neutral ones whose filled level lay within 0.3 eV of the conduction edge, three of 13 from there to 0.7, and seven of nine at +1 within 0.6, but none of 13 deeper forms. With electrons kept at the defect, 39 levels moved by 0.05 eV (root mean square; 4% of that gap), and 81 formation energies by 0.06, but 20 others, in which more than five atoms move over 0.5 Å, by 0.18 (15%). Those tests were made before starts that rearrange the film were added at −1. With about twice the starts, that form's energy then stayed within 0.05 eV at 11 of 16 sites, fell at two, by up to 0.7 eV (about half of r²SCAN's gap), and rose at three, by up to 0.5. In cells eight times as large, 20 forms with two electrons trapped beside one H were relaxed again too. Five of the nine whose filled level lay over r²SCAN's conduction edge or within 0.3 eV of it gave them to the band, but none of 11 deeper ones. With their electrons kept, their levels moved by 0.05 eV (root mean square; 3% of r²SCAN's gap).", "lab_check": "Nothing that this method gives for defects in this film has been checked against measurements. Against six measured amorphous oxides with Sn or Mg, HSE06's gaps were on average 31% too narrow, and HISS's and DD-PBE0's 12 and 15% off (root mean squares). What follows is of the same method in oxides of In, Ga and Zn alone. We found no measured thermodynamic level or formation energy of this defect in an amorphous film, so those and their trends with composition are unchecked. In crystalline ZnO, r²SCAN makes H on an O site a shallow donor, as is observed. Five of hydrogen's harmonic wavenumbers in crystalline ZnO and In₂O₃ were 5.3% from measured ones in r²SCAN (root mean square, with the stretches' anharmonicity taken out), which just misses our bar of 5%. This defect's two were 8% low and 5% high. HSE06's gap of amorphous InGaZnO₄ is 21% under measured ones, and DD-PBE0's and HISS's are 8 to 9% over.", "cell": {"atoms": "In50 Ta10 O100", "side_Å": 12.75, "film's_density_g/cm³": 7.25}, "site": "cell 3, site 99 (In4), an O that was chosen at random, apart from its cell's others", "that_O_in_the_perfect_film": {"its_metals_(and_how_many_O_each_has)": "In at 2.15 Å (6 O), In at 2.18 Å (6 O), In at 2.21 Å (6 O), In at 2.26 Å (6 O)", "Bader_charge_e": -1.29, "electron's_potential_energy_over_the_mean_at_O_eV": -0.08, "atoms_within_3.5_Å_xyz": "O 0.00 0.00 0.00; In -2.13 0.21 0.24; In 1.16 -1.81 0.37; In 0.70 1.52 1.45; In -0.03 0.01 -2.26; O 1.71 -1.03 -1.77; O -1.38 1.68 1.73; O -1.95 1.01 -1.76; O 1.12 0.14 2.99; O 0.24 -2.41 2.13; O 3.04 -0.88 0.74; O -2.55 -1.68 1.16; O -0.07 -3.04 -1.27; O 0.67 2.10 -2.70"}, "cell's_gap_eV": {"r²SCAN": 1.5, "HSE06": 2.47, "DD-PBE0": 3.11, "HISS": 3.39, "HSE06, relaxed": 2.59}, "calculated_static_permittivity_in_the_correction": 18.8, "charges": [{"charge": "+1", "starting_structures": "28", "hydrogen_is": "H on metal", "hydrogen": [{"nearest_O_Å": 2.538, "its_metals": "In at 2.02 Å (5 O), In at 2.14 Å (5 O), In at 2.29 Å (5 O)", "Bader_charge_e": -0.5}], "from_the_chosen_site_Å": 0.39, "film's_change": {"furthest_move": "O by 0.53 Å", "move_over_0.5_Å": "1 O", "bonds_broken": "2 In–O", "bonds_made": "1 In–O"}, "atoms_within_3.5_Å_xyz": "H 0.00 0.00 0.00; In 0.60 1.53 1.17; In 1.12 -1.81 0.12; In -2.28 0.19 -0.11; O 1.38 -0.97 -1.90; O -1.51 1.60 1.34; O 1.05 0.11 2.66; O -1.91 0.88 -2.09; In -0.16 -0.05 -2.98; O 0.13 -2.42 1.79; O -2.61 -1.66 0.79; O 3.04 -0.95 0.37; O 1.19 3.21 0.00", "H's_wavenumbers_cm⁻¹": [1103, 756, 612], "formation_energy_eV": {"r²SCAN": 3.35, "HSE06": 3.18, "DD-PBE0": 3.49, "HISS": 3.67, "HSE06, relaxed": 3.26}, "of_which_the_images'_correction_in_r²SCAN_eV": 0.06, "a_lower_form_one_hop_away": {"hop": "from H on metal to a hydroxyl", "barrier_in_r²SCAN_eV": 1.36, "formation_energy_eV": {"r²SCAN": 2.95, "HSE06": 2.69, "DD-PBE0": 3.01, "HISS": 3.39, "HSE06, relaxed": 2.81}}, "to_add_for_a_free_energy_eV": {"for its H, against 0.05 bar of H₂": {"100 °C": 0.27, "250 °C": 0.38}, "note": "Those two gases can't be in equilibrium together. In H₂, water sets a far lower potential for O, which wasn't calculated."}}, {"charge": "0", "starting_structures": "11, of which 11 gave electrons to the conduction band", "no_form": "r²SCAN found none here, and the hybrids weren't tried."}, {"charge": "−1", "starting_structures": "68, of which 46 gave electrons to the conduction band, 6 went to another place or bonding and 1 trapped their charge elsewhere in the film", "hydrogen_is": "H on metal", "hydrogen": [{"nearest_O_Å": 2.433, "its_metals": "In at 1.83 Å (5 O), In at 1.96 Å (5 O)", "Bader_charge_e": -0.45}], "trapped_electrons": {"of_the_highest_filled_level": "In with 3 O has 22% (and gains 0.77 e), In with 5 O has 13% (and gains 0.43 e)", "closest_of_those_metals": "In–In at 2.66 Å, against 3.27 in the perfect film"}, "from_the_chosen_site_Å": 1.45, "film's_change": {"furthest_move": "In by 1.26 Å", "move_over_0.5_Å": "3 In and 3 O", "bonds_broken": "6 In–O", "bonds_made": "5 In–O"}, "atoms_within_3.5_Å_xyz": "H 0.00 0.00 0.00; In -0.50 1.50 0.92; In 0.66 -1.82 0.31; O 0.40 -1.07 -2.15; O -0.24 0.30 2.62; O 1.97 1.46 1.30; In -1.67 -0.98 -2.13; O -1.03 -2.27 1.49; O 2.64 -1.31 -0.20; In 2.34 -0.24 -2.00; O -2.59 1.66 0.83; O 0.16 3.21 -0.21; In 1.96 -0.21 2.82", "H's_wavenumbers_cm⁻¹": [1548, 811, 598], "trapped_electrons'_Kohn–Sham_level_eV": {"r²SCAN": -0.7, "HSE06": -1.32, "DD-PBE0": -1.95, "HISS": -1.92, "HSE06, relaxed": -1.38}, "formation_energy_eV": {"r²SCAN": 4.49, "HSE06": 4.1, "DD-PBE0": 3.8, "HISS": 4.15, "HSE06, relaxed": 4.06}, "of_which_the_images'_correction_in_r²SCAN_eV": 0.04, "to_add_for_a_free_energy_eV": {"note": "Those two gases can't be in equilibrium together. In H₂, water sets a far lower potential for O, which wasn't calculated."}}], "level_(+1/−1)_from_the_conduction_edge_eV": {"r²SCAN": 0.57, "HSE06": 0.46, "DD-PBE0": 0.15, "HISS": 0.24, "HSE06, relaxed": 0.4}, "that_level_with_the_lower_forms_one_hop_away_eV": {"r²SCAN": 0.77, "HSE06": 0.7, "DD-PBE0": 0.39, "HISS": 0.38, "HSE06, relaxed": 0.63}, "stable_charge_at_the_conduction_edge,_before_any_hop": {"r²SCAN": "+1", "HSE06": "+1", "DD-PBE0": "+1", "HISS": "+1", "HSE06, relaxed": "+1"}, "those_methods_agree_on_it": true, "formation_energy_of_this_site's_vacancy_with_no_H,_before_any_settling_elsewhere,_by_charge_eV": {"+2": {"r²SCAN": 3.39, "HSE06": 3.31, "DD-PBE0": 3.92, "HISS": 4.19, "HSE06, relaxed": 3.41}, "0": {"r²SCAN": 3.89, "HSE06": 3.61, "DD-PBE0": 3.62, "HISS": 4.07}}, "energy_of_filling_it_from_H₂,_for_each_H,_with_electrons_at_the_conduction_edge_eV": {"from charge 0 to +1": {"r²SCAN": -0.54, "HSE06": -0.42, "DD-PBE0": -0.13, "HISS": -0.39}, "from charge +2 to +1": {"r²SCAN": -0.04, "HSE06": -0.12, "DD-PBE0": -0.43, "HISS": -0.52, "HSE06, relaxed": -0.15}}, "note_on_the_runs": "A run of rough relaxations has up to four, with the time of all and the steps of the longest.", "run_times": ["rough r²SCAN relaxations of a search, in our DFT code, 46 runs (160 atoms): 81 to 2,944 s each on 4 vCPUs (AMD EPYC, AMD EPYC 9755, Intel Xeon).", "relaxations with a learned potential, and not DFT, 2 runs (160 atoms): 8 s each on one shared H100.", "r²SCAN relaxation and single point, in our DFT code, 4 runs (160 atoms): 245 to 377 s each on 8 vCPUs (AMD EPYC, Intel Xeon 6975P-C).", "single points in HSE06, DD-PBE0, HISS, with the search for lower states, in our DFT code, 3 runs (160 atoms): 43 to 57 s each on one H100.", "HSE06 relaxation and single point, in our DFT code, 3 runs (160 atoms): 26 to 29 s each on one H100.", "r²SCAN force constants by finite differences, in our DFT code, 3 runs (160 atoms): 207 to 293 s each on 8 vCPUs (AMD EPYC, AMD EPYC 9755).", "the molecule O₂ in each method, in our DFT code (2 atoms): 53 s on one H200.", "the molecule H₂ in each method, in our DFT code (2 atoms): 69 s on one H200.", "single points in r²SCAN, HSE06, DD-PBE0, HISS, with the search for lower states, in our DFT code (160 atoms): 132 s on one H100.", "single points in HSE06, with the search for lower states, in our DFT code (160 atoms): 40 s on one H100."]}